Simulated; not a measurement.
{"formula": "Ba3Lu4O9", "space_group": "R3", "property": "core-level shift in X-ray photoemission", "of": {"line": "O 1s", "reference": "IrO₂, in space group 136"}, "method": {"name": "r²SCAN without spin–orbit coupling, with a core electron taken out of one atom in a supercell of 64 atoms, and the valence electrons relaxed (ΔSCF). Our own script subtracts the reference crystal's result", "program": "VASP 6.6.1, with our DFT code and pydefect 0.10.1 for a charged supercell's images", "known_error": "In our tests on 16 lines of oxides with a gap, 11 shifts were 0.4 to 1.5 eV above the measured ones, by 1.1 on average, and the others, which were Ti's and those of the narrow-gap Bi₂O₂Se, were up to 0.8 below them."}, "notes": ["The hole leaves the supercell charged. The screening part includes a correction of +0.51 eV for its periodic images, with the electrons' permittivity of 4.0 to 4.1 that our DFT code gives in r²SCAN.", "Counted from the valence band's top, as the known error's measurements of such crystals are too, a shift tells as much of that top as of the atom's charge. Counted from the Fermi level, as most spectra are, the line would lie higher by up to that top's real distance from the conduction band. The top is r²SCAN's, whose error differs between kinds of state, so a small shift between two crystals with unlike tops may be the functional's.", "The f states of Lu are treated as ordinary bands, without spin–orbit coupling or a correction for their correlation. If they lie at the valence band's top, the energy, which is counted from there, is less sure than usual.", "The sites of O are numbered as the structure lists them, and a value without a site is the mean over its atoms.", "A positive shift is a higher binding energy than the reference's. The initial-state part is from the level's depth in the ground state, and the screening part is positive where the hole is screened less well than in the reference. Satellites, vibrations and surfaces are left out.", "The level's depth is from the crystal's own cell, and the screening part from two runs of the supercell with the same settings, with the hole and without. There the hole's atom is a species of its own, and the others may have softer PAW files.", "The reference was calculated at its measured structure.", "The remaining notes are on the crystal's structure and ground state.", "The gap in r²SCAN is typically 20 to 30% too narrow, by our tests."], "structure": {"cell": {"a": 5.999, "c": 24.866}, "sites": [["Ba", "3a", 0, 0, 0], ["Ba", "3a", 0, 0, 0.1617], ["Ba", "3a", 0, 0, 0.5829], ["Lu", "3a", 0, 0, 0.2987], ["Lu", "3a", 0, 0, 0.4233], ["Lu", "3a", 0, 0, 0.7373], ["Lu", "3a", 0, 0, 0.8623], ["O", "9b", 0.0009, 0.5412, 0.5808], ["O", "9b", 0.0137, 0.443, 0.0247], ["O", "9b", 0.1134, 0.7646, 0.4683]], "relaxed_in": "r²SCAN", "starting_structure": "a calculated one from the Materials Project"}, "values": {"binding_energy_from_the_valence_band_top_eV": 527.76, "binding_energy_shift_eV": -2.24, "initial_state_part_eV": -3.75, "screening_part_eV": 1.51, "binding_energy_from_the_valence_band_top_by_site_eV": {"O1": 527.68, "O2": 527.8, "O3": 527.8}, "binding_energy_shift_by_site_eV": {"O1": -2.32, "O2": -2.2, "O3": -2.2}, "initial_state_part_by_site_eV": {"O1": -3.83, "O2": -3.71, "O3": -3.71}, "screening_part_by_site_eV": {"O1": 1.51, "O2": 1.51, "O3": 1.51}, "counted_from": "the valence band's top", "reference_counted_from": "the Fermi level"}, "ground_state": {"method": "r²SCAN", "program": "our DFT code", "energy_above_hull_meV_per_atom": 0, "magnetic_order": "none"}, "run_times": {"this_property": ["Our DFT code, r²SCAN DFPT permittivity and Born charges with their ground state (16 atoms, 49 k-points, 49-point k-mesh for the density and further k-points of its own for the field's response): 20 s on 16 vCPUs (AMD EPYC).", "pydefect, image-charge correction: 2 s on 4 vCPUs (Intel Xeon).", "Its runs, timed or not, include those on its reference."]}}